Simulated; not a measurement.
{"formula": "CsBi2", "space_group": "Fd-3m", "property": "relaxed structure and ground state", "method": {"name": "vdW-DF3-opt2", "program": "VASP 6.6.1", "in_general": "The crystal is relaxed with density functional theory in VASP, a plane-wave PAW code, using vdW-DF3-opt2, a nonlocal van der Waals functional, with spin. DFT starts from a learned potential's guess (PET-MAD or PET-OMat) where that lies near the starting structure, and from the starting structure too where the guess goes far. A few collinear magnetic orders are tried wherever a moment survives, and the relaxation keeps the starting symmetry unless such an order lowers it. All this is at 0 K, for perfectly ordered crystals, without zero-point energy, spin–orbit coupling or a Hubbard U. VASP gives the energies, forces and stresses, and our own optimiser moves the atoms and the cell, with the stress corrected for the finite cutoff."}, "structure": {"origin_choice": 2, "cell": {"a": 9.702}, "sites": [["Cs", "8a", 0.125, 0.125, 0.125], ["Bi", "16d", 0.5, 0.5, 0.5]], "relaxed_in": "vdW-DF3-opt2", "starting_structure": "a calculated one from the Materials Project", "before_relaxation": {"space_group": "Fd-3m", "origin_choice": 2, "cell": {"a": 9.759}, "sites": [["Cs", "8a", 0.125, 0.125, 0.125], ["Bi", "16d", 0.5, 0.5, 0.5]]}}, "values": {"volume_Å3_per_atom": 38.05, "density_g_per_cm3": 8.01, "formation_energy_eV_per_atom": -0.382, "band_gap_eV": 0.0, "magnetic_order": "none"}, "notes_on_the_results": {"notes": ["Relaxed CsBi₂: space group Fd-3m, 6 atoms in the primitive cell, 38.05 Å³ per atom, 8.01 g/cm³", "Neighbours: Cs has 12 Bi at 4.02 Å and 4 Cs at 4.20 Å. Bi has 6 Bi at 3.43 Å and 6 Cs at 4.02 Å.", "Formation energy: −0.382 eV per atom, from bcc Cs (space group Im-3m) and rhombohedral Bi (space group R-3m).", "The final k-mesh (8×8×8) was chosen by PBEsol single points in another DFT code, our DFT code, as the coarsest of those tried that came within 3 meV per atom and 0.03 GPa of a run with 27,000 points. A metal's energy can swing from one mesh to the next, so the next finer ones needn't come as near.", "Magnetism: no moments survive from a start with parallel spins.", "Band gap (vdW-DF3-opt2): none, so it is a metal. The density of states at the Fermi level, averaged over about 0.1 eV, is 0.47 per eV per atom. It comes from the bands on a denser k-mesh, of about 3,000 points, which leaves it uncertain by about 5%."]}, "run_times": {"this_calculation": ["The learned potential PET-OMat, finite-difference Hessian to precondition DFT's relaxation, 2 runs (6 atoms): 7 s each on 4 vCPUs (AMD EPYC).", "Our DFT code, PBEsol single point, 5 runs (6 atoms): from 4 s (6×6×6 k-mesh) to 2.0 min (30×30×30 k-mesh) on 4 vCPUs (Intel Xeon), summing to 2.4 min."]}}